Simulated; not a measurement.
{"formula": "Ba2MgCu3As4", "space_group": "P-4m2", "property": "Bader charges", "method": {"name": "r²SCAN, with Bader's analysis of the density", "program": "our DFT code", "known_error": "In our tests on over 100 crystals, our DFT code's and VASP's mean charges of an element differed by 0.01 e in the median, and by about 0.3 e at most, in perchlorates, where our DFT code's match a calculation with all the electrons."}, "notes": ["Sites are numbered by element in the order of the structure's list, and are given only where an element's atoms differ by 0.05 e or more.", "A Bader charge is not an oxidation state: in a salt it's usually smaller, and in an alloy it also counts how the atoms share the space.", "Our own script averages the atoms' charges, and gives any maximum of the density on a bond between two like atoms of a non-metal or metalloid to those atoms.", "Electrons between the atoms, as in an electride, count as an atom's unless the density has a maximum there."], "structure": {"cell": {"a": 4.47, "c": 10.49}, "sites": [["Ba", "2g", 0, 0.5, 0.2591], ["Mg", "1a", 0, 0, 0], ["Cu", "1b", 0.5, 0.5, 0], ["Cu", "2g", 0, 0.5, 0.6106], ["As", "1c", 0.5, 0.5, 0.5], ["As", "1d", 0, 0, 0.5], ["As", "2g", 0, 0.5, 0.8608]], "relaxed_in": "r²SCAN", "starting_structure": "a calculated one from the Alexandria database"}, "values": {"mean_charges_e": {"Ba": 1.29, "Mg": 1.59, "Cu": 0.07, "As": -1.09}, "charges_of_unlike_sites_e": {"Cu1": 0.02, "Cu2": 0.1, "As1": -0.59, "As2": -0.6, "As3": -1.59}, "mean_basin_volumes_Å3": {"Ba": 24.9, "Mg": 6.5, "Cu": 15.2, "As": 26.9}}, "ground_state": {"method": "r²SCAN", "program": "our DFT code", "energy_above_hull_meV_per_atom": 30, "magnetic_order": "none"}, "run_times": {"this_property": ["Our DFT code, r²SCAN single point with Bader charges (10 atoms, 432 k-points): 43 s on 4 vCPUs (AMD EPYC)."]}}